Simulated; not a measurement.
{"formula": "SrIrPdGe2", "space_group": "P4/nmm", "property": "optical response and colour of a metal", "method": {"name": "r²SCAN", "program": "dft", "known_error": "In our tests on 21 metals, its reflectance near 633 nm missed the measured one by 4 percentage points in the median, but by 19 to 28 in copper, TiN and AuAl₂, and in an earlier test by 38 in VN."}, "notes": ["The spectrum is that of independent particles, without local fields or spin–orbit coupling. The free electrons' damping isn't calculated, but taken as 0.1 eV. The transitions between bands are smeared by 0.1 eV, and their lifetimes, which would smooth peaks and dips, are left out.", "A reflectance is a flat surface's at normal incidence, and the colour is that of its mirror reflection in daylight. They and ε are means over polarisations. The film is free-standing and has that mean ε, and the sunlight is AM1.5G. The sphere is far smaller than the wavelength, and a value for a range is a mean over photon energy.", "The lowest plasmon is taken as the first energy at which ε₁ rises through zero with an ε₂ under 2, or under 5 if that zero is sharp. The strongest peak of energy loss can lie far higher. Over 8 eV ε₁ often grazes zero, so the plasmon can be many eV wide, and another zero could have counted. Its energy hasn't been tested against measurement."], "structure": {"origin_choice": 2, "cell": {"a": 4.442, "c": 9.8}, "sites": [["Sr", "2c", 0.25, 0.25, 0.2519], ["Ir", "2c", 0.25, 0.25, 0.623], ["Pd", "2a", 0.75, 0.25, 0], ["Ge", "2b", 0.75, 0.25, 0.5], ["Ge", "2c", 0.25, 0.25, 0.8723]], "relaxed_in": "r²SCAN", "starting_structure": "a calculated one from the Open Quantum Materials Database"}, "values": {"unscreened_plasma_energy_of_free_electrons_eV": 4.27, "least_unscreened_plasma_energy_over_polarisations_eV": 2.98, "polarisation_of_plasmon_and_onset": "across c", "lowest_plasmon_eV": 14.84, "interband_onset_eV": null, "reflectance_percent": {"450 nm": 42, "550 nm": 56, "633 nm": 68, "650 nm": 69}, "permittivity_at_633_nm": {"ε1": -11, "ε2": 10}, "interband_ε2": {"0.5 eV": 73, "0.75 eV": 53, "1 eV": 44, "1.25 eV": 32, "1.5 eV": 21, "2 eV": 9.4, "3 eV": 6.2, "5 eV": 5.3}, "plasmonic_quality_−ε1/ε2_at_633_nm": 1.0, "colour_CIELAB": {"L*": 81, "a*": 1, "b*": 15, "C*": 15}, "sunlight_absorbed_by_an_opaque_piece_percent": 35, "daylight_through_a_10_nm_film_percent": 41, "width_of_hyperbolic_range_eV": 0.0, "absorption_of_a_small_sphere_in_water_um2_per_um3": {"400 to 700 nm": 29, "700 to 1350 nm": 4.7}, "mean_interband_ε2_from_800_to_2500_nm": 42}, "ground_state": {"method": "r²SCAN", "program": "dft", "energy_above_hull_meV_per_atom": 38, "magnetic_order": "none"}, "notes_on_the_results": {"notes": ["The free electrons' plasma energy is 4.27 eV (4.8 across c and 3.0 along c). The plasmon is given for light polarised across c, where the crystal conducts best. That polarisation's ε₁ first rises through zero at 2.70 eV, but with an ε₂ of 5.4 that is too damped to count as a plasmon. The lowest zero that is sharp, or has little loss, is the plasmon at 14.84 eV.", "Up to 8 eV, the mean ε₂ of the transitions between bands has local peaks of 7.3 at 3.4 eV and 6.6 at 5.4 eV. For light polarised across c, the ε₂ of the transitions between bands is already over 1 at 0.3 eV, the lowest energy that is looked at, so no onset is given. A clear window, in which it stays under 1 just above the plasmon, is looked for only where the plasmon lies under 5 eV.", "At 633 nm, by axis, ε is −7.8 + 9.3i across c and −16 + 12i along c. Depending on the polarisation, it reflects 63% across c and 76% along c, a contrast of 13 points.", "The absorption of a small sphere of it in water has no strong, clear peak between 0.5 and 5 eV. The sphere's plasmon needs ε₁ near −3.5 and a small ε₂.", "From 2.71 eV to 3.89 eV, ε₁ is negative for one polarisation and positive for another, and that is the widest of several such stretches. But to count as hyperbolic it has to be larger in size than ε₂ in both, and no such range is 0.05 eV wide. Within that stretch it comes nearest at 2.96 eV, where ε is 2.1 + 6.6i across c and −3.9 + 5.0i along c."]}, "run_times": {"this_property": ["r²SCAN single point with independent-particle optics (10 atoms, 294 k-points, 147-point k-mesh for the optics, 165 bands, k·p interpolation between the k-points): 1.9 min on 4 vCPUs (AMD EPYC)."]}}